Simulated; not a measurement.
{"molecule": "AuCl(C2H4)", "what": "The cross section and rate for the ionisation of chloro(ethylene)gold by electrons, with its polarisability, in the gas", "formula": "C2H4AuCl", "ligands": {"C2H4": "ethylene"}, "about": "Each species is calculated as one molecule in vacuum, in its lowest form found. Molecules are chosen to fill series, and some have never been made.", "series": ["The ions of MCl(C2H4), in the gas", "The ions of AuClL (L neutral), in the gas"], "method": {"structure": "The lowest form found of the neutral, a singlet, from starts that the learned potential OrbMol-v2 proposed. It was relaxed in ωB97X-D3(BJ), in PySCF.", "cross_section": "The binary-encounter-Bethe (BEB) model of Kim and Rudd (Phys. Rev. A 50, 3954), a formula with no fitted constant, on the binding and kinetic energies of Hartree–Fock orbitals from PySCF 2.15.1. Those are in def2-TZVP. The level with the largest share (95%) of the orbital that ωB97X-D3(BJ)'s ion lacks is moved to ωB97M-V's vertical ionisation energy, as is any that lies above that, and the others keep Hartree–Fock's energies, which are often too deep. The rates depend strongly on those levels, so they're rougher than the peak. It's the total over all the ions that a collision gives, but leaves out excitation followed by autoionisation. Orbitals of like energies are listed together. Atoms beyond Ne have that basis uncontracted, and SBKJC core potentials, after Huo and Kim (Chem. Phys. Lett. 319, 576). Ionisation from those cores is left out.", "on_G₀W₀'s_levels": "The same sum, on ωB97X-D3(BJ)'s orbitals in that basis, with their binding energies from PySCF's G₀W₀ (density-fitted, by analytic continuation), and with no level moved. Each estimates a band of the photoelectron spectrum, without spin–orbit coupling, though beyond about 20 eV a real band often breaks up into satellites. Levels that DFT puts deeper than 40 eV only keep DFT's energies, and are marked so. A level's make-up is Löwdin's, in the free atoms' orbitals.", "dipole_and_polarisability": "ωB97M-V without its VV10 term, in PySCF, with all electrons in x2c-TZVPPall and diffuse functions. The polarisability is the electronic part alone, from the dipole in small static fields."}, "checks_against_measurements": ["On 1 measured peak cross section of a transition metal's compound, BEB on Hartree–Fock's levels is off by 0.30 Å² (2.0%), but that is too few to judge. BEB on G₀W₀'s levels is off by 9.7%.", "The rates, and the cross sections away from the peak, aren't checked.", "On 23 measured first photoelectron bands of transition metals' compounds (mostly closed shells), G₀W₀ is off by a mean of 0.25 eV (2.6%) and at most 0.7 eV, which passes the limit of 5% that was set beforehand. Their deeper levels aren't checked.", "On 16 measured polarisabilities (of hydrides, halides, three metallocenes and OsO4), ωB97M-V is off by a mean of 0.31 Å³ (3.6%), which passes the limit of 6% that was set beforehand, as do its trends. It had no case like this one, so this counts as unchecked."], "vertical_ionisation_energy_eV": {"ωB97M-V": 9.7, "PBE0-D3(BJ)": 9.61, "r²SCAN-D4": 9.58, "B2GP-PLYP-D3(BJ)": 9.72, "CCSD(T)": 9.78}, "Hartree–Fock_orbitals_[binding_eV,kinetic_eV,electrons]": [[10.4, 30.2, 4, "moved to the ionisation energy"], [10.8, 37.7, 2], [12.0, 33.5, 2], [13.4, 67.8, 4], [14.1, 58.9, 4], [15.3, 42.6, 2], [15.7, 30.8, 2], [18.1, 34.8, 2], [19.3, 26.5, 2], [23.5, 34.5, 2], [27.4, 15.6, 2], [30.2, 39.4, 2], [76.2, 67.9, 6], [128.9, 52.3, 2], [307.6, 435.9, 4]], "BEB_cross_section_Å²": {"10 eV": 0.0856, "12 eV": 0.814, "15 eV": 2.39, "20 eV": 5.39, "30 eV": 9.67, "50 eV": 13.2, "70 eV": 14.0, "100 eV": 13.7, "200 eV": 11.0, "500 eV": 6.51, "1000 eV": 3.97}, "its_peak": {"eV": 74, "Å²": 14.0}, "BEB_rate_coefficient_for_Maxwellian_electrons_m³_per_s": {"kT = 2 eV": {"value": 4.2e-16, "with_the_methods'_highest_and_lowest_ionisation_energies": [4e-16, 4.4e-16]}, "kT = 3 eV": {"value": 3.2e-15, "with_the_methods'_highest_and_lowest_ionisation_energies": [3.2e-15, 3.3e-15]}, "kT = 5 eV": {"value": 2e-14, "with_the_methods'_highest_and_lowest_ionisation_energies": [2e-14, 2e-14]}, "kT = 10 eV": {"value": 1e-13, "with_the_methods'_highest_and_lowest_ionisation_energies": [9.9e-14, 1e-13]}}, "on_G₀W₀'s_levels": {"G₀W₀_levels_[binding_eV,kinetic_eV,electrons,make-up]": [[9.8, 34.4, 2, "81% Cl 3p"], [10.0, 29.5, 2, "85% Cl 3p"], [10.4, 39.3, 2, "36% Cl 3p, 34% Au 5d"], [11.4, 45.4, 2, "42% Au 5d, 35% C 2p"], [11.6, 67.6, 2, "95% Au 5d"], [11.9, 57.0, 2, "72% Au 5d"], [12.4, 56.7, 2, "78% Au 5d"], [12.7, 55.8, 2, "77% Au 5d"], [14.1, 39.3, 2, "49% C 2p, 24% Au 5d"], [14.6, 30.7, 2, "50% C 2p, 43% H 1s"], [16.5, 35.2, 2, "57% C 2p, 23% H 1s"], [17.8, 26.7, 2, "65% C 2p, 26% H 1s"], [21.1, 35.4, 2, "36% C 2s, 34% H 1s"], [23.4, 16.0, 2, "90% Cl 3s"], [26.2, 40.0, 2, "62% C 2s"], [68.1, 68.7, 6, "100% Au 5p", "DFT's"], [116.7, 53.8, 2, "99% Au 5s", "DFT's"], [281.4, 435.5, 4, "99% C 1s", "DFT's"]], "BEB_cross_section_Å²": {"10 eV": 0.0264, "12 eV": 0.829, "15 eV": 2.85, "20 eV": 6.3, "30 eV": 11.1, "50 eV": 14.8, "70 eV": 15.6, "100 eV": 15.1, "200 eV": 12.1, "500 eV": 7.13, "1000 eV": 4.33}, "its_peak": {"eV": 73, "Å²": 15.6}, "BEB_rate_coefficient_for_Maxwellian_electrons_m³_per_s": {"kT = 2 eV": 4.6e-16, "kT = 3 eV": 3.7e-15, "kT = 5 eV": 2.3e-14, "kT = 10 eV": 1.1e-13}, "agreement": "Its first level, at 9.80 eV, is within 1% of ωB97M-V's vertical ionisation energy without its spin–orbit shift. Its peak is 11% above that on Hartree–Fock's levels, and its rate at kT = 3 eV is 14% above theirs."}, "in_ωB97M-V": {"dipole_moment_D": 6.15, "mean_polarisability_Å³": 10.7}, "atoms_in_ωB97X-D3(BJ)_Å": "Au 0.000 0.000 0.000; Cl 0.195 -2.237 0.192; C 0.135 2.010 -0.791; C -0.491 2.062 0.437; H -0.443 2.015 -1.709; H 1.192 2.230 -0.886; H 0.063 2.324 1.332; H -1.572 2.110 0.509", "run_times": ["ωB97X-D3(BJ) relaxations of a neutral species, with its vibrations, and its single points in four functionals and with spin–orbit coupling, and its ions at that structure, its Hartree–Fock orbitals and its dipole in small fields, in PySCF (8 atoms): 830 s on 4 vCPUs (AMD EPYC).", "ωB97X-D3(BJ) single points of a neutral and its cation, with the neutral's Hartree–Fock orbitals and G0W0 levels, in PySCF (8 atoms): 69 s on 4 vCPUs (Intel Xeon)."]}